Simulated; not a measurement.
{"formula": "Sr4Ti4O11", "space_group": "Amm2", "property": "lattice thermal conductivity", "of": {"temperature_K": 300}, "method": {"name": "harmonic phonons by finite displacements in r²SCAN+U", "program": "Our DFT code for the forces and phonopy 4.13 for the interpolation, with our own scripts for the force constants and sums", "known_error": "In our tests of r²SCAN, 11 of 136 crystals with a measured structure had an imaginary mode, and in 7 crystals whose lowest mode was at 20i to 73i cm⁻¹, VASP's lay within 9 cm⁻¹ of it."}, "notes": ["Its magnetic state has less symmetry than its space group, as has any distortion that comes with it, which can split modes, and where it makes two kinds of one named point, the softer is listed.", "The electrons are smeared by 0.15 eV, which weakens any anomaly that comes from the Fermi surface.", "r²SCAN can invent an imaginary mode in a magnetic metal: in our test it gave a stable ferromagnet (hcp Co) a large one, in two programs.", "The k-points can move a metal's low modes far: in our tests a denser mesh raised one by half in one metal, and made a large imaginary one real in another.", "The spectrum is that of this magnetic state, and weak moments that the real metal lacks could hide an instability.", "Wavevectors q are in the reciprocal axes of the conventional cell.", "The remaining notes are on the crystal's structure and ground state.", "r²SCAN+U can choose the wrong magnetic order, or give one to a crystal that really has none."], "caution": "Some of these results are doubtful; see the notes after them.", "values": {"conductivity_W_per_m_K": null}, "structure": {"cell": {"a": 7.809, "b": 7.869, "c": 7.831}, "sites": [["Sr", "4d", 0, 0.2483, 0], ["Sr", "4e", 0.5, 0.2492, 0.0011], ["Ti", "4c", 0.2419, 0, 0.749], ["Ti", "4c", 0.2541, 0, 0.2515], ["O", "2a", 0, 0, 0.2663], ["O", "2a", 0, 0, 0.729], ["O", "2b", 0.5, 0, 0.2314], ["O", "4c", 0.2418, 0, 0.9965], ["O", "4c", 0.2762, 0, 0.5035], ["O", "8f", 0.2579, 0.2471, 0.7509]], "relaxed_in": "r²SCAN+U (U = 1.4 eV on Ti)", "starting_structure": "a calculated one from the Open Quantum Materials Database"}, "ground_state": {"method": "r²SCAN+U", "program": "our DFT code", "energy_above_hull_meV_per_atom": 45, "magnetic_order": "ferromagnetic", "kind_of_order_is_decided_in_this_method": false}, "notes_on_the_results": {"notes": ["No conductivity was calculated, since the Boltzmann equation needs every phonon to be real.", "The imaginary modes weren't calculated again with more k-points, although too few can make one where the bands are steep.", "There are imaginary modes at 4 of the 8 wavevectors that were calculated. The lowest calculated mode is 316i cm⁻¹ at q = (1/2, 1/2, 1/2). It has 65% of its kinetic energy on O and 35% on Ti. O moves furthest. So the crystal, as calculated, would distort at 0 K.", "The remaining notes are on the crystal's structure and ground state.", "The crystal's relaxation began in space group Pm with 19 atoms in the primitive cell, and ended within 0.03 Å of the higher symmetry of space group Amm2.", "The lowest calculated mixture of competing phases rests on the fitted energy of Ti, with which that metal's compounds are usually off by 0.1 eV for each of its atoms, and seldom by over 0.3. Alloys and other metal-rich compounds of Ti are left out in r²SCAN+U, and one of them might lower the mixture.", "The magnetic order is undecided, since the lowest states are too close to rank with confidence.", "The gap depends on the order: in r²SCAN+U and on the same k-points, another state, with opposed spins and no net moment, has a gap of 0.30 eV.", "The crystal comes out as a metal with its U, which suits insulators: a U favours moments, and an order of charges or orbitals that would open a gap can be missed."]}, "run_times": {"this_property": ["Our DFT code, r²SCAN+U single point, 277 runs (spin-polarised): from 36 s (19 atoms, 192 k-points) to 4.1 min (38 atoms, 96 k-points) on 16 vCPUs (AMD EPYC), summing to 9.5 h.", "phonopy, phonon spectrum and thermal properties from given force constants (19 atoms): 2 s on 4 vCPUs (AMD EPYC).", "phonopy, phonon density of states from given force constants (19 atoms): 2 s on 4 vCPUs (AMD EPYC).", "Together these used 152 vCPU-hours."]}}